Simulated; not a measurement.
{"material": "amorphous SiO₂/largely crystalline HfO₂ with an oxide layer of 50% Gd and 50% Y", "family": "dipole layers between amorphous silica and largely crystalline hafnia", "design": {"dopant": "Y", "codopant": "Gd", "share": 50}, "added_cations_1e14_per_cm2": {"Gd": 3.63, "Y": 3.63}, "method": "Learned potentials made this structure. NEP89 quenched the two films, and PET-MAD relaxed them, and then, with every mass set to 25 u, melted the middle of the stack at 5000 K, held it at 3200 K for 4.5 ps, cooled it to 1400 K in 9 ps and then to 100 K, and relaxed it. r²SCAN in VASP at 420 eV (PAW, Γ point, dipole correction) then relaxed it for up to 12 steps, towards 0.12 eV/Å. Atoms tagged 0 stayed where the potentials put them, and those tagged 2 moved as one body. A threshold shift is the vacuum step of a blank, which is the same stack with a layer of HfO₂, less this stack's. The learned potential is poor for open 4f shells, so it melted Y in place of Gd, and only the DFT relaxation tells the two apart. There Gd is trivalent, with its 4f electrons held in the core, so their levels are left out of the gap. Our DFT code has no PAW file of Eu, Gd or Yb with 4f in the core, so VASP calculated these cells. The undoped ones are our DFT code's.", "check_against_measurements": "This method missed its check: for six elements, differences between mean shifts were 0.32 V off, where 0.25 was allowed and predicting no change gives 0.44. That supports a large change's direction, and not its size. The other quantities are unchecked. Measured with Gd alone, in other stacks: about −0.35 V from a cap of unknown dose, though +0.11 V without the gate's silicon overlayer (Caraveo-Frescas et al., Applied Physics Letters, 2012). Measured with Y alone, in other stacks: −0.14 V for 0.1 nm of its oxide, and −0.22 V for 0.7 nm (Zheng et al., IEEE Transactions on Electron Devices, 2022).", "limits": "There is no silicon channel, gate metal or fixed charge, and the layer was put at the interface by hand. The potentials have no explicit long-range electrostatics. PET-MAD's energies favour large dipoles more than r²SCAN's do, so it probably exaggerates differences between layers. The slab's free faces can set its gap. The melt's height is fixed by an assumed volume for each oxide, which the added thickness mostly repeats.", "note": "This is one small glass. Its step scatters from glass to glass by 0.6 to 1.2 V, depending on the layer, so only the mean of many is a prediction. A state's shares are of its weight inside VASP's PAW spheres, and another division would give other shares.", "zero_of_the_shifts": "The blank only adds HfO₂ to HfO₂, which should shift nothing, yet its vacuum step lies 0.26 ± 0.05 V from that of the stack with no layer, for an unknown cause. So the zero of these shifts is unsure by about that much, and those from the blank were mostly more negative than the measured ones.", "threshold_shift_of_all_cells_V": {"mean": -0.5, "standard_error": 0.072, "cells": 128, "mean_from_the_stack_with_no_layer": -0.236}, "r2SCAN": {"vacuum_step_hafnia_less_silica_eV": -0.849, "slab_gap_eV": 3.873, "highest_filled_state_shares": {"O": 0.91, "Si": 0.0, "Hf": 0.02, "Gd": 0.01, "Y": 0.06}, "lowest_empty_state_shares": {"O": 0.14, "Si": 0.0, "Hf": 0.86, "Gd": 0.0, "Y": 0.0}, "threshold_shift_V": -0.826, "largest_force_left_eV_per_angstrom": 0.688, "dopants": {"Gd": {"effective_coordination_number": 5.27, "oxygen_bond_angstrom": 2.309, "share_of_its_oxygens_on_Si": 0.33, "share_of_its_oxygens_on_Hf": 0.56}, "Y": {"effective_coordination_number": 5.01, "oxygen_bond_angstrom": 2.255, "share_of_its_oxygens_on_Si": 0.53, "share_of_its_oxygens_on_Hf": 0.41}}, "Si_O_Si_bridges": 43, "oxygens_on_one_Si": 10, "O_O_bonds": 0}, "structure_from_the_learned_potentials": {"cell_angstrom": [10.5, 10.5, 29.0], "elements": "O O O Si O O O Si Si Si O O O O Si O O O O O O O O O O Si Si O O O Si Si O Si O O Si O O O Si Si Si O Si O O Si O O O O O O O O Si O Si O O Si Si O Si O Si Si O Si O O O Hf O O Hf O O Hf O O O Hf O O Hf Hf Hf O O Hf Hf O O O Hf Hf O O O O O O O Hf O Hf Hf Hf O O O O O O O Hf O O Hf O O Hf O Hf O O O Hf Hf O Hf O O O O O O O O Hf Hf O O O O Gd O Y Gd O Y O Gd O Y O O Gd Y O O O", "tags": "10011101101011011000001010011010111000100000101001110010001011000011011122122111111212222111221121222212211112121222111122112111111121211222212111111111111111111111", "positions_angstrom": [[6.126, 9.326, 12.133], [8.244, 7.063, 5.025], [1.873, 1.411, 6.844], [2.576, 5.12, 11.117], [1.232, 4.909, 11.933], [2.298, 6.357, 10.058], [1.326, 9.439, 7.113], [7.595, 5.696, 11.039], [10.226, 2.664, 9.494], [7.905, 9.722, 8.32], [9.328, 2.147, 15.806], [9.821, 8.393, 6.303], [1.228, 2.097, 9.977], [8.59, 10.311, 11.96], [4.308, 3.884, 6.233], [0.616, 0.293, 11.658], [5.653, 3.218, 9.943], [9.495, 9.501, 8.65], [7.973, 9.884, 5.109], [5.726, 4.216, 5.51], [7.394, 2.097, 5.377], [3.8, 10.243, 7.338], [6.51, 1.311, 11.506], [7.485, 3.846, 7.426], [7.464, 5.731, 9.388], [7.238, 3.66, 5.813], [0.405, 1.994, 6.593], [9.254, 1.907, 10.567], [7.354, 4.139, 11.568], [1.698, 5.361, 7.58], [6.228, 7.787, 12.822], [2.68, 9.256, 7.961], [3.194, 3.949, 10.223], [1.931, 0.696, 10.655], [7.112, 9.842, 9.72], [7.784, 0.582, 7.439], [1.443, 4.853, 6.049], [3.001, 4.612, 5.539], [5.268, 3.066, 12.713], [8.394, 4.509, 5.035], [8.338, 4.94, 8.284], [3.43, 1.327, 7.234], [1.965, 6.646, 8.519], [0.536, 7.417, 8.576], [7.131, 10.305, 11.268], [4.382, 4.26, 7.837], [9.523, 4.152, 9.247], [0.031, 8.687, 7.706], [7.431, 8.528, 7.282], [2.248, 9.992, 9.472], [3.19, 0.847, 11.659], [7.274, 7.736, 14.006], [0.649, 3.451, 5.956], [0.347, 5.81, 5.246], [8.975, 6.265, 11.546], [4.195, 2.248, 6.146], [9.213, 5.822, 5.561], [9.158, 5.789, 7.188], [6.225, 2.982, 11.424], [9.852, 1.128, 5.713], [3.723, 5.695, 12.114], [9.681, 1.041, 11.885], [8.248, 0.815, 5.886], [3.086, 7.684, 7.9], [8.273, 8.459, 5.866], [10.147, 2.132, 7.989], [3.546, 6.371, 13.566], [4.25, 3.361, 9.181], [3.798, 1.894, 8.706], [8.628, 2.713, 14.431], [4.746, 7.546, 13.583], [6.41, 6.677, 11.651], [9.185, 1.027, 21.699], [5.261, 9.864, 22.4], [6.338, 9.445, 20.324], [3.988, 2.721, 23.598], [5.46, 6.185, 22.088], [0.836, 10.088, 19.967], [9.575, 7.897, 21.376], [2.514, 4.04, 19.869], [9.796, 5.641, 20.118], [10.008, 7.347, 14.252], [1.228, 0.748, 17.751], [2.881, 7.747, 23.344], [6.221, 8.057, 17.682], [1.093, 4.397, 21.905], [5.354, 2.651, 22.057], [7.815, 0.985, 23.236], [0.423, 6.394, 21.887], [9.699, 9.588, 16.3], [9.142, 1.06, 18.332], [7.44, 0.626, 19.709], [2.641, 4.4, 23.207], [3.442, 9.702, 23.793], [8.918, 3.666, 21.442], [7.251, 6.8, 21.079], [0.022, 2.596, 22.164], [2.518, 0.758, 19.473], [6.06, 8.133, 22.889], [6.909, 5.972, 23.585], [3.847, 4.304, 21.562], [6.375, 4.37, 21.681], [9.161, 7.597, 18.182], [8.775, 9.506, 23.198], [1.186, 8.342, 22.435], [0.266, 6.341, 18.469], [5.914, 3.761, 16.975], [2.699, 1.1, 16.092], [8.182, 4.424, 19.686], [8.036, 7.606, 22.759], [1.233, 8.139, 18.106], [9.184, 2.654, 23.717], [2.748, 9.703, 15.491], [1.51, 2.73, 23.77], [1.611, 6.156, 23.649], [1.165, 0.738, 22.229], [3.751, 1.17, 17.729], [7.363, 7.875, 19.319], [3.686, 6.995, 17.378], [6.769, 2.699, 19.703], [10.272, 9.835, 21.636], [3.914, 7.774, 21.686], [3.499, 9.56, 19.515], [5.243, 2.458, 18.288], [6.198, 0.042, 23.975], [5.414, 5.785, 17.732], [6.464, 0.788, 17.961], [1.298, 2.43, 20.174], [8.729, 9.545, 19.707], [3.316, 7.639, 19.369], [10.404, 2.493, 17.505], [2.162, 7.151, 13.828], [7.947, 4.298, 23.083], [1.867, 6.298, 20.057], [6.478, 0.923, 21.671], [4.923, 6.503, 19.742], [1.186, 4.339, 18.316], [6.708, 2.737, 23.566], [9.339, 6.03, 23.095], [3.864, 0.925, 21.722], [4.066, 6.013, 23.607], [10.208, 9.626, 18.262], [2.74, 1.121, 23.368], [3.824, 4.368, 18.197], [4.057, 2.051, 14.981], [9.477, 2.03, 13.181], [7.184, 5.796, 18.68], [8.381, 6.414, 15.31], [3.785, 5.246, 14.724], [0.3, 6.806, 12.37], [5.007, 8.37, 15.854], [6.127, 6.093, 15.844], [0.999, 8.176, 15.594], [7.156, 1.986, 14.543], [5.742, 3.915, 14.794], [3.902, 2.44, 19.845], [7.694, 0.374, 16.091], [9.126, 3.89, 18.102], [0.57, 6.094, 16.447], [2.335, 4.768, 16.422], [4.79, 0.899, 13.266], [8.27, 4.308, 14.51], [5.875, 10.126, 15.096], [1.481, 2.78, 16.114]]}, "structure_after_r2SCAN": {"cell_angstrom": [10.5, 10.5, 29.0], "elements": "O O O Si O O O Si Si Si O O O O Si O O O O O O O O O O Si Si O O O Si Si O Si O O Si O O O Si Si Si O Si O O Si O O O O O O O O Si O Si O O Si Si O Si O Si Si O Si O O O Hf O O Hf O O Hf O O O Hf O O Hf Hf Hf O O Hf Hf O O O Hf Hf O O O O O O O Hf O Hf Hf Hf O O O O O O O Hf O O Hf O O Hf O Hf O O O Hf Hf O Hf O O O O O O O O Hf Hf O O O O Gd O Y Gd O Y O Gd O Y O O Gd Y O O O", "tags": "10011101101011011000001010011010111000100000101001110010001011000011011122122111111212222111221121222212211112121222111122112111111121211222212111111111111111111111", "positions_angstrom": [[6.164, 9.379, 12.058], [8.244, 7.063, 5.025], [1.873, 1.411, 6.844], [2.803, 5.113, 11.126], [1.627, 4.862, 12.171], [2.198, 6.261, 10.062], [1.326, 9.439, 7.113], [7.74, 5.693, 11.054], [10.221, 2.668, 9.478], [7.905, 9.722, 8.32], [9.17, 1.899, 15.598], [9.821, 8.393, 6.303], [1.23, 2.13, 9.953], [8.601, 10.326, 11.947], [4.308, 3.884, 6.233], [0.628, 0.209, 11.499], [5.821, 3.222, 9.732], [9.495, 9.501, 8.65], [7.973, 9.884, 5.109], [5.726, 4.216, 5.51], [7.394, 2.097, 5.377], [3.8, 10.243, 7.338], [6.563, 1.353, 11.322], [7.485, 3.846, 7.426], [7.482, 5.744, 9.416], [7.238, 3.66, 5.813], [0.405, 1.994, 6.593], [9.243, 1.865, 10.499], [7.36, 4.159, 11.569], [1.698, 5.361, 7.58], [6.415, 7.978, 12.928], [2.68, 9.256, 7.961], [3.339, 3.918, 10.238], [1.928, 0.698, 10.564], [7.113, 9.808, 9.697], [7.784, 0.582, 7.439], [1.443, 4.853, 6.049], [3.001, 4.612, 5.539], [5.163, 3.106, 12.407], [8.394, 4.509, 5.035], [8.338, 4.94, 8.284], [3.43, 1.327, 7.234], [1.965, 6.646, 8.519], [0.536, 7.417, 8.576], [7.16, 10.347, 11.213], [4.382, 4.26, 7.837], [9.521, 4.144, 9.22], [0.031, 8.687, 7.706], [7.431, 8.528, 7.282], [2.244, 9.968, 9.439], [3.186, 0.85, 11.531], [7.374, 8.246, 14.175], [0.649, 3.451, 5.956], [0.347, 5.81, 5.246], [9.234, 6.05, 11.322], [4.195, 2.248, 6.146], [9.213, 5.822, 5.561], [9.158, 5.789, 7.188], [6.269, 2.993, 11.258], [9.852, 1.128, 5.713], [4.056, 5.94, 11.81], [9.744, 0.999, 11.794], [8.248, 0.815, 5.886], [3.086, 7.684, 7.9], [8.273, 8.459, 5.866], [10.147, 2.132, 7.989], [3.774, 6.48, 13.325], [4.335, 3.338, 9.148], [3.798, 1.894, 8.706], [8.718, 2.632, 14.218], [4.91, 7.672, 13.548], [6.828, 6.761, 11.921], [8.892, 0.768, 21.04], [4.969, 9.604, 21.741], [6.52, 9.157, 19.821], [3.695, 2.462, 22.938], [5.168, 5.925, 21.428], [0.919, 9.794, 19.471], [9.235, 7.651, 20.676], [2.7, 3.927, 19.042], [9.579, 5.458, 19.491], [10.066, 7.398, 13.776], [1.259, 0.532, 17.262], [2.588, 7.487, 22.684], [6.087, 7.783, 17.39], [0.8, 4.138, 21.245], [5.062, 2.392, 21.398], [7.522, 0.725, 22.576], [0.13, 6.134, 21.228], [9.77, 9.469, 15.834], [9.326, 1.039, 18.193], [7.461, 0.387, 19.122], [2.348, 4.14, 22.547], [3.149, 9.442, 23.133], [8.672, 3.441, 20.789], [6.938, 6.543, 20.464], [-0.27, 2.336, 21.505], [2.586, 0.511, 18.991], [5.767, 7.873, 22.23], [6.617, 5.712, 22.925], [3.554, 4.045, 20.902], [6.082, 4.11, 21.021], [9.034, 7.168, 17.378], [8.482, 9.246, 22.538], [0.894, 8.082, 21.775], [0.166, 5.968, 17.822], [6.071, 3.634, 16.5], [2.581, 0.972, 15.654], [8.074, 4.134, 18.967], [7.743, 7.346, 22.099], [1.136, 7.87, 17.608], [8.891, 2.395, 23.058], [2.742, 9.604, 15.095], [1.217, 2.47, 23.11], [1.318, 5.896, 22.989], [0.872, 0.479, 21.57], [3.759, 0.924, 17.227], [7.465, 7.576, 18.816], [3.593, 6.901, 16.844], [6.884, 2.407, 18.949], [9.979, 9.575, 20.976], [3.622, 7.515, 21.026], [3.581, 9.284, 18.87], [5.346, 2.168, 17.569], [5.906, -0.218, 23.316], [5.321, 5.648, 17.131], [6.591, 0.453, 17.305], [1.504, 2.272, 19.358], [8.802, 9.31, 19.001], [3.078, 7.392, 18.796], [10.437, 2.388, 17.162], [2.341, 7.178, 13.513], [7.654, 4.038, 22.423], [1.652, 6.0, 19.428], [6.185, 0.663, 21.011], [4.45, 5.942, 19.154], [1.204, 4.13, 17.622], [6.416, 2.477, 22.906], [9.047, 5.771, 22.435], [3.572, 0.665, 21.062], [3.773, 5.753, 22.947], [10.335, 9.556, 17.734], [2.447, 0.861, 22.709], [3.775, 4.047, 17.302], [3.851, 2.154, 14.693], [9.73, 2.001, 13.063], [6.973, 5.551, 18.232], [8.577, 6.43, 15.152], [3.986, 5.247, 14.348], [0.53, 6.788, 12.045], [4.82, 8.644, 15.805], [6.324, 5.994, 15.387], [1.084, 8.036, 15.18], [7.237, 1.941, 14.011], [6.028, 4.02, 14.355], [4.212, 2.294, 19.262], [7.736, 0.043, 15.278], [9.191, 3.958, 17.387], [0.553, 5.894, 15.792], [2.259, 4.404, 15.538], [4.75, 0.99, 13.065], [8.451, 4.225, 14.274], [5.655, 10.302, 14.714], [1.227, 2.476, 15.548]]}, "run_times": ["melt and quench of 2 cells with the learned potential PET-MAD, 64 runs (164 atoms): 1,919 to 4,267 s each on 4 vCPUs (AMD EPYC, Intel Xeon).", "r²SCAN relaxation in VASP, 128 runs (164 atoms): 941 to 3,904 s each on 16 vCPUs (AMD EPYC, Intel Xeon).", "HSE06 single point in VASP, 4 runs (164 atoms): 1,253 to 2,311 s each on 16 vCPUs (AMD EPYC, Intel Xeon)."]}